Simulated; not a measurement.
{"formula": "Al2CrS4", "space_group": "P-1", "property": "band gap and magnetic moments under pressure", "method": {"name": "r²SCAN, from cells of slightly less and more volume with the shape and atoms relaxed, at 0 K", "program": "dft", "known_error": "In our tests of r²SCAN on nine mostly stiff crystals without moments, the gap's dE/d ln V was on average 1.0 eV from the measured one and its dE/dP 7 meV per GPa, though a soft crystal's error per GPa can be many times that, and those tests say nothing of a magnet's slopes."}, "notes": ["The remaining notes are on the crystal's structure and ground state.", "r²SCAN can choose the wrong magnetic order, or give one to a crystal that really has none."], "caution": "The crystal's structure or ground state is in some doubt; see the notes after the results.", "structure": {"cell": {"a": 3.529, "b": 5.975, "c": 6.686, "alpha": 64.12, "beta": 78.97, "gamma": 88.15}, "sites": [["Al", "2i", 0.2506, 0.2504, 0.4719], ["Cr", "1a", 0, 0, 0], ["S", "2i", 0.1648, 0.8117, 0.7391], ["S", "2i", 0.3313, 0.6956, 0.2869]], "relaxed_in": "r²SCAN", "starting_structure": "a calculated one from the Alexandria database"}, "values": {"gap_slope_with_pressure_meV_per_GPa": -68.6, "gap_slope_with_log_volume_eV": 4.48, "least_direct_gap_slope_with_log_volume_eV": 3.48, "log_moment_slope_with_log_volume": 0.32, "hydrostatic_bulk_modulus_GPa": 65.3}, "ground_state": {"method": "r²SCAN", "program": "dft", "energy_above_hull_meV_per_atom": 45, "band_gap_eV": 0.58, "magnetic_order": "antiferromagnetic"}, "notes_on_the_results": {"notes": ["With 2% less and more volume (steps of 0.02 in ln V), and the shape and atoms relaxed, in the same magnetic order, the pressure changes by +1.39 and −1.22 GPa, which is a bulk modulus of 65.3 GPa. Each 1% of volume changes a by 0.26%, b by 0.23% and c by 0.26%, and the angles too.", "The r²SCAN gap changes by −89 meV when squeezed and by +90 meV when stretched, so dE/d ln V is 4.48 eV and dE/dP is −68.6 meV per GPa.", "The least direct gap changes by −69 meV when squeezed and by +70 meV when stretched, so its dE/d ln V is 3.48 eV and its dE/dP is −53.3 meV per GPa.", "The integral of the spin density's size, which is 0.59 μB per atom, changes by −0.65% when squeezed and by +0.62% when stretched, so d ln m/d ln V is 0.32.", "The remaining notes are on the crystal's structure and ground state.", "The crystal's relaxation began in space group C2/m with 7 atoms in the primitive cell, and didn't keep that symmetry.", "Another structure of this formula, one from the Materials Project in space group Imma, lies 11 meV per atom below the crystal.", "Against the structure on which the magnetic orders were first compared, the lowest one's relaxation strains the crystal by up to 6.0% and shifts atoms by up to 0.12 Å.", "Without a U, the gap in r²SCAN of a compound with moments on an open d shell can be several times too narrow."]}, "run_times": {"this_property": ["r²SCAN relaxation in a fixed cell, 11 runs (14 atoms, 180 k-points, spin-polarised): from 21 s (1 step) to 60 s (4 steps) on 16 vCPUs (Intel Xeon), summing to 7.0 min.", "r²SCAN single point with band energies, 3 runs (14 atoms, 180 k-points, bands at 72 k-points, spin-polarised): 24 to 30 s each on 16 vCPUs (Intel Xeon), summing to 80 s.", "Together these used 2.2 vCPU-hours."]}}